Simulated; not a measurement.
{"formula": "RbBa2TeO6", "space_group": "P2_1/c", "property": "relaxed structure and formation energy", "method": {"name": "r²SCAN", "program": "dft", "known_error": "On oxides and halides in our tests, it missed measured formation enthalpies by 0.07 eV per atom and volumes by 1% on average. Its competing phases and elements may have used any of our builds. Put on one zero, their energies agreed within 0.13 meV per atom in nine of ten, but about one magnetic run in fifty ended in another state."}, "notes": ["A learned potential took the relaxation's first steps, and DFT finished it. No distortion of lower symmetry was looked for, except any that an order of spins or orbitals brings, so the crystal may be unstable against one.", "The values with spin–orbit coupling rest on a further run, with no atom moved and the spins started along c. All the others leave it out.", "The hull is built from a list of measured and predicted phases of these elements, in the same method. Most of those were relaxed by a learned potential and then loosely by DFT, which in a few left the potential's cell as it was.", "A label such as O1 counts that element's sites, in the structure's order.", "The formation energy is relative to bcc Rb, bcc Ba, trigonal Te and O₂ molecules.", "Our list of phases has no other structure of this formula, so none was compared.", "Without a U, r²SCAN can turn an insulating oxide or halide with moments into a metal.", "r²SCAN can give a metal moments that are too large, or that the real one lacks, and can choose the wrong order."], "caution": "Some of these results are doubtful; see the notes after them.", "values": {"formation_energy_eV_per_atom": -2.036, "energy_above_hull_meV_per_atom": 89, "cohesive_energy_eV_per_atom": 4.45, "band_gap_eV": 0.0, "states_at_fermi_level_per_eV_per_atom": 0.29, "unenhanced_sommerfeld_coefficient_mJ_per_K2_per_mol_of_atoms": 0.67, "density_g_per_cm3": 5.45, "volume_Å3_per_atom": 17.78, "magnetic_order": "ferromagnetic", "kind_of_order_is_decided_in_this_method": true, "net_moment_μB_per_formula_unit": 1.0, "formation_energy_with_spin_orbit_eV_per_atom": -2.029, "band_gap_with_spin_orbit_eV": 0.0, "states_at_fermi_level_with_spin_orbit_per_eV_per_atom": 0.29, "dimensions_of_bonding": 3, "is_polar": false, "nearest_neighbours_Å": {"Te–O": 1.92, "Ba–O": 2.67, "Rb–O": 2.72}, "neighbours": {"Rb": "6 O (2 at 2.72, 2 at 2.74 and 2 at 2.81 Å) [RbO₆ octahedron, angles 81 to 99°]", "Ba": "8 O at 2.67 to 3.37 Å [1 more O at 3.71 Å]", "Te": "6 O (2 at 1.92, 2 at 1.93 and 2 at 1.94 Å) [TeO₆ octahedron]", "O1": "1 Te at 1.92 Å, 3 Ba (1 at 2.69, 1 at 2.97 and 1 at 3.10 Å) and 1 Rb at 2.72 Å", "O2": "1 Te at 1.94 Å, 3 Ba (1 at 2.71, 1 at 2.88 and 1 at 3.37 Å) and 1 Rb at 2.81 Å", "O3": "1 Te at 1.93 Å, 2 Ba at 2.67 and 2.70 Å and 1 Rb at 2.74 Å"}, "shortest_distances_of_other_pairs_Å": {"Rb–Ba": 3.64, "Ba–Te": 3.72}, "lowest_mixture_of_other_formulas": [{"formula": "Ba3TeO6", "space_group": "P-1", "share_of_atoms": 0.533, "formation_energy_eV_per_atom": -2.497, "structure_is_by_analogy": true}, {"formula": "Rb2Ba2Te2O9", "space_group": "P6_3/mmc", "share_of_atoms": 0.3, "formation_energy_eV_per_atom": -1.983, "structure_is_by_analogy": true}, {"formula": "RbO2", "space_group": "Immm", "share_of_atoms": 0.1, "formation_energy_eV_per_atom": -0.936, "structure_is_by_analogy": true}, {"formula": "Rb4TeO5", "space_group": "P-1", "share_of_atoms": 0.067, "formation_energy_eV_per_atom": -1.56, "structure_is_by_analogy": true}], "energy_above_that_mixture_meV_per_atom": 89}, "structure": {"cell": {"a": 6.164, "b": 6.549, "c": 10.641, "beta": 124.12}, "sites": [["Rb", "2a", 0, 0, 0], ["Ba", "4e", 0.2266, 0.0505, 0.7429], ["Te", "2d", 0.5, 0, 0.5], ["O", "4e", 0.2067, 0.1562, 0.4647], ["O", "4e", 0.2813, 0.7427, 0.9286], ["O", "4e", 0.4, 0.0607, 0.2971]], "relaxed_in": "r²SCAN", "before_relaxation": {"source": "a calculated one from the Alexandria database", "space_group": "P2_1/c", "cell": {"a": 6.259, "b": 6.612, "c": 10.826, "beta": 124.25}, "sites": [["Rb", "2a", 0, 0, 0], ["Ba", "4e", 0.2275, 0.0481, 0.7422], ["Te", "2d", 0.5, 0, 0.5], ["O", "4e", 0.2075, 0.1587, 0.4645], ["O", "4e", 0.2768, 0.7409, 0.9243], ["O", "4e", 0.4037, 0.0649, 0.2986]]}}, "notes_on_the_results": {"notes": ["The states at the Fermi level are averaged over about 0.1 eV. Its bands overlap so little that this average may be what gives it most of them, so they and the Sommerfeld coefficient are only rough.", "Through its 8 O, Ba shares a face with 1 Te, edges with 4 Ba and 2 Te, and corners with 6 Ba and 1 Te. Through its 6 O, Te shares faces with 2 Ba, edges with 4 Ba, and corners with 2 Ba. That count leaves out Rb.", "It has no gap, as the valence and conduction bands overlap, by at least 0.11 eV.", "With spin–orbit coupling it has no gap, as the valence and conduction bands, of both spins together, overlap by at least 0.11 eV. Without it there is none, as they overlap by at least 0.11 eV. The two overlaps come from different k-points, so a change in them needn't all be the coupling's."]}, "run_times": {"relaxation_and_ground_state": ["The learned potential PET-MAD, first guess at the structure, which DFT may not use (20 atoms): 12 s on 4 vCPUs (AMD EPYC).", "r²SCAN single point, 2 runs (20 atoms): 26 s (60 k-points, light settings) and 32 s (36 k-points, spin-polarised) on 4 vCPUs (Intel Xeon).", "r²SCAN single point, 8 runs (20 atoms): from 13 s (240 k-points) to 34 s (240 k-points, spin-polarised) on 16 vCPUs, summing to 3.0 min.", "r²SCAN relaxation, 2 runs (20 atoms, 120 k-points): 19 s (5 steps) and 50 s (spin-polarised, 6 steps) on 16 vCPUs (Intel Xeon).", "r²SCAN single point with band energies, 3 runs (20 atoms, 240 k-points, spin-polarised): from 36 s (bands at 21 k-points) to 60 s (bands at 192 k-points) on 16 vCPUs (Intel Xeon), summing to 2.5 min.", "r²SCAN single point with density of states (20 atoms, 60 k-points, 480-point k-mesh for the density of states, spin-polarised): 33 s on 16 vCPUs (Intel Xeon).", "r²SCAN+SOC single point with density of states (20 atoms, 60 k-points, 480-point k-mesh for the density of states): 3.0 min on 16 vCPUs (Intel Xeon).", "r²SCAN+SOC single point with band energies (20 atoms, 60 k-points, bands at 14 k-points): 98 s on 16 vCPUs (Intel Xeon).", "Together these used 3.2 vCPU-hours."]}}